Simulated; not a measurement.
{"series": "on Ir(111), with a quarter layer of O in fcc hollows (2×2): RuL₂ dissociates at its bond to L", "what_changes": "the ligand L", "about": "These values are gathered from the members' own records, and the series may have further members that aren't given here. A pair of members is compared in the methods that have both. The methods disagree on it if two put it in opposite orders, each by more than any stated margin, and it's otherwise too close to tell if one is within that margin. Signs are counted likewise. A percentage is null where the mean size is within the margin. Agreement between methods doesn't show that they're right.", "quantities": [{"quantity": "the largest rise on the whole way from the reactants to the products, any desorption included, in eV", "methods_and_checks": ["Plane-wave PAW DFT on slabs in the DFT code, with no zero-point terms. A learned potential proposed the structures, r²SCAN+rVV10 converged them, and any other method is a single point on those. This sort of step missed our check against measurements. Against 10 barriers from the gas to the dissociation of H₂, CH₄ and NH₃ on elemental metals, derived from experiments, r²SCAN+rVV10 was off by 0.34 eV on average (55% of their mean size), and too low in 9. Of 24 differences over 0.3 eV between those cases, r²SCAN+rVV10 had the right sign in 24, and was off by 0.26 eV (35%) on average. Most of the references are for a rigid face, where ours relaxes. That of H₂ on Ru is on the way in from the gas, where ours is a later saddle. No precursor was checked. RPBE has no dispersion term, so can put a state that dispersion binds, as it does a large adsorbed molecule, far too high. The methods' agreement is therefore also counted without it."], "members": [{"member": "Cp", "note": "Its own record lists a doubt. One of its bonds parts where no saddle was located, so its value may be too low. ", "r²SCAN+rVV10": 0.26, "rev-vdW-DF2": 0.23, "RPBE": 1.71}, {"member": "EtCp", "note": "Its own record lists a doubt. One of its bonds parts where no saddle was located, so its value may be too low.", "r²SCAN+rVV10": 1.02, "rev-vdW-DF2": 1.01, "RPBE": 1.81}], "agreement": {"margin": 0.03, "all methods but RPBE": {"on_each_member's_sign": {"agree": 2, "disagree": 0}, "on_each_pair's_order": {"agree": 1, "disagree": 0}}, "all methods": {"on_each_member's_sign": {"agree": 2, "disagree": 0}, "on_each_pair's_order": {"agree": 1, "disagree": 0}}, "rev-vdW-DF2 against r²SCAN+rVV10": {"on_each_member's_sign": {"agree": 2, "disagree": 0}, "on_each_pair's_order": {"agree": 1, "disagree": 0}, "mean_difference": -0.02, "mean_absolute_difference_as_percent_of_the_mean_size": 3.1, "mean_absolute_difference_in_changes_between_members_as_percent_of_their_mean_size": 2.6}, "RPBE against r²SCAN+rVV10": {"on_each_member's_sign": {"agree": 2, "disagree": 0}, "on_each_pair's_order": {"agree": 1, "disagree": 0}, "mean_difference": 1.12, "mean_absolute_difference_as_percent_of_the_mean_size": 175.0, "mean_absolute_difference_in_changes_between_members_as_percent_of_their_mean_size": 86.8}}}, {"quantity": "the adsorption energy, in eV", "methods_and_checks": ["Plane-wave PAW DFT on slabs in the DFT code, with no zero-point terms. A learned potential proposed the structures, r²SCAN+rVV10 converged them, and any other method is a single point on those. This sort of step missed our check against measurements. Against 10 barriers from the gas to the dissociation of H₂, CH₄ and NH₃ on elemental metals, derived from experiments, r²SCAN+rVV10 was off by 0.34 eV on average (55% of their mean size), and too low in 9. Of 24 differences over 0.3 eV between those cases, r²SCAN+rVV10 had the right sign in 24, and was off by 0.26 eV (35%) on average. Most of the references are for a rigid face, where ours relaxes. That of H₂ on Ru is on the way in from the gas, where ours is a later saddle. No precursor was checked. RPBE has no dispersion term, so can put a state that dispersion binds, as it does a large adsorbed molecule, far too high. The methods' agreement is therefore also counted without it."], "members": [{"member": "Cp", "note": "Its own record lists a doubt. ", "r²SCAN+rVV10": -0.62, "rev-vdW-DF2": -0.31, "RPBE": 1.31}, {"member": "EtCp", "note": "Its own record lists a doubt.", "r²SCAN+rVV10": -1.7, "rev-vdW-DF2": -1.38, "RPBE": 0.48}], "agreement": {"margin": 0.03, "all methods but RPBE": {"on_each_member's_sign": {"agree": 2, "disagree": 0}, "on_each_pair's_order": {"agree": 1, "disagree": 0}}, "all methods": {"on_each_member's_sign": {"agree": 0, "disagree": 2}, "on_each_pair's_order": {"agree": 1, "disagree": 0}}, "rev-vdW-DF2 against r²SCAN+rVV10": {"on_each_member's_sign": {"agree": 2, "disagree": 0}, "on_each_pair's_order": {"agree": 1, "disagree": 0}, "mean_difference": 0.315, "mean_absolute_difference_as_percent_of_the_mean_size": 27.2, "mean_absolute_difference_in_changes_between_members_as_percent_of_their_mean_size": 0.9}, "RPBE against r²SCAN+rVV10": {"on_each_member's_sign": {"agree": 0, "disagree": 2}, "on_each_pair's_order": {"agree": 1, "disagree": 0}, "mean_difference": 2.05, "mean_absolute_difference_as_percent_of_the_mean_size": 177.2, "mean_absolute_difference_in_changes_between_members_as_percent_of_their_mean_size": 23.1}}}, {"quantity": "the reaction energy, in eV", "methods_and_checks": ["Plane-wave PAW DFT on slabs in the DFT code, with no zero-point terms. A learned potential proposed the structures, r²SCAN+rVV10 converged them, and any other method is a single point on those. This sort of step missed our check against measurements. Against 10 barriers from the gas to the dissociation of H₂, CH₄ and NH₃ on elemental metals, derived from experiments, r²SCAN+rVV10 was off by 0.34 eV on average (55% of their mean size), and too low in 9. Of 24 differences over 0.3 eV between those cases, r²SCAN+rVV10 had the right sign in 24, and was off by 0.26 eV (35%) on average. Most of the references are for a rigid face, where ours relaxes. That of H₂ on Ru is on the way in from the gas, where ours is a later saddle. No precursor was checked. RPBE has no dispersion term, so can put a state that dispersion binds, as it does a large adsorbed molecule, far too high. The methods' agreement is therefore also counted without it."], "members": [{"member": "Cp", "note": "Its own record lists a doubt. ", "r²SCAN+rVV10": -2.65, "rev-vdW-DF2": -2.24, "RPBE": 0.26}, {"member": "EtCp", "note": "Its own record lists a doubt.", "r²SCAN+rVV10": -1.9, "rev-vdW-DF2": -1.52, "RPBE": 1.2}], "agreement": {"margin": 0.03, "all methods but RPBE": {"on_each_member's_sign": {"agree": 2, "disagree": 0}, "on_each_pair's_order": {"agree": 1, "disagree": 0}}, "all methods": {"on_each_member's_sign": {"agree": 0, "disagree": 2}, "on_each_pair's_order": {"agree": 1, "disagree": 0}}, "rev-vdW-DF2 against r²SCAN+rVV10": {"on_each_member's_sign": {"agree": 2, "disagree": 0}, "on_each_pair's_order": {"agree": 1, "disagree": 0}, "mean_difference": 0.395, "mean_absolute_difference_as_percent_of_the_mean_size": 17.4, "mean_absolute_difference_in_changes_between_members_as_percent_of_their_mean_size": 4.0}, "RPBE against r²SCAN+rVV10": {"on_each_member's_sign": {"agree": 0, "disagree": 2}, "on_each_pair's_order": {"agree": 1, "disagree": 0}, "mean_difference": 3.0, "mean_absolute_difference_as_percent_of_the_mean_size": 132.1, "mean_absolute_difference_in_changes_between_members_as_percent_of_their_mean_size": 25.3}}}]}